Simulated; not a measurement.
{"material": "amorphous SiO₂/largely crystalline HfO₂ with an oxide layer of 50% Ba and 50% Tl", "family": "dipole layers between amorphous silica and largely crystalline hafnia", "design": {"dopant": "Tl", "codopant": "Ba", "share": 50}, "added_cations_1e14_per_cm2": {"Ba": 3.63, "Tl": 3.63}, "method": "Learned potentials made this structure. NEP89 quenched the two films, and PET-MAD relaxed them, and then, with every mass set to 25 u, melted the middle of the stack at 5000 K, held it at 3200 K for 4.5 ps, cooled it to 1400 K in 9 ps and then to 100 K, and relaxed it. r²SCAN at 500 eV (PAW, Γ point, dipole correction) then relaxed it for up to 12 steps, towards 0.12 eV/Å. Atoms tagged 0 stayed where the potentials put them, and those tagged 2 moved as one body. The undoped stacks' and crystalline oxides' values were calculated beforehand in the DFT code, with the same PAW files. A threshold shift is the vacuum step of a blank, which is the same stack with a layer of HfO₂, less this stack's.", "check_against_measurements": "This method missed its check: for six elements, differences between mean shifts were 0.32 V off, where 0.25 was allowed and predicting no change gives 0.44. That supports a large change's direction, and not its size. The other quantities are unchecked. No measured shift was compared for Ba. No measured shift was compared for Tl.", "limits": "There is no silicon channel, gate metal or fixed charge, and the layer was put at the interface by hand. The potentials have no explicit long-range electrostatics. PET-MAD's energies favour large dipoles more than r²SCAN's do, so it probably exaggerates differences between layers. The slab's free faces can set its gap. The melt's height is fixed by an assumed volume for each oxide, which the added thickness mostly repeats.", "note": "This is one small glass. Its step scatters from glass to glass by 0.6 to 1.2 V, depending on the layer, so only the mean of many is a prediction. A state's shares are as the DFT code divides it among the atoms, and another division would give other shares.", "zero_of_the_shifts": "The blank only adds HfO₂ to HfO₂, which should shift nothing, yet its vacuum step lies 0.26 ± 0.05 V from that of the stack with no layer, for an unknown cause. So the zero of these shifts is unsure by about that much, and those from the blank were mostly more negative than the measured ones.", "threshold_shift_of_all_cells_V": {"mean": -1.198, "standard_error": 0.087, "cells": 123, "mean_from_the_stack_with_no_layer": -0.944}, "r2SCAN": {"vacuum_step_hafnia_less_silica_eV": -1.343, "slab_gap_eV": 3.364, "highest_filled_state_shares": {"Si": 0.03, "O": 0.6, "Hf": 0.0, "Tl": 0.36, "Ba": 0.01}, "lowest_empty_state_shares": {"Si": 0.01, "O": 0.4, "Hf": 0.11, "Tl": 0.36, "Ba": 0.12}, "threshold_shift_V": -0.05, "largest_force_left_eV_per_angstrom": 0.109, "dopants": {"Ba": {"effective_coordination_number": 5.26, "oxygen_bond_angstrom": 2.717, "share_of_its_oxygens_on_Si": 0.75, "share_of_its_oxygens_on_Hf": 0.4}, "Tl": {"effective_coordination_number": 3.51, "oxygen_bond_angstrom": 2.599, "share_of_its_oxygens_on_Si": 0.73, "share_of_its_oxygens_on_Hf": 0.4}}, "Si_O_Si_bridges": 42, "oxygens_on_one_Si": 12, "O_O_bonds": 0}, "structure_from_the_learned_potentials": {"cell_angstrom": [10.5, 10.5, 29.0], "elements": "Si O O O O O O O O O Si Si O Si O O O O O Si O O Si Si Si O O Si O O O O O Si Si Si Si O O O Si O Si O O Si O Si O O O O O O O Si Si O O Si O Si Si O O Si O O O O O Si Hf Hf O Hf Hf O O O Hf O Hf O O O O O O O O O O O Hf Hf O O O O O O O O O O O Hf O O O Hf O Hf Hf O Hf O O Hf O Hf Hf O O Hf O O Hf O O Hf Hf O Hf O O O Hf O Hf O O Hf O Tl Ba O Tl Tl O Ba O Ba Tl Ba O O", "tags": "01001000000011111010000110011010001111010101011010101011001001100001111011121212221222222221112211222112122112121211121212221112211121211112122111111111111111", "positions_angstrom": [[1.001, 0.464, 6.102], [0.785, 9.225, 9.837], [0.733, 9.462, 5.475], [10.414, 1.648, 5.76], [2.154, 9.697, 12.127], [9.079, 9.995, 8.439], [3.467, 5.588, 7.314], [7.79, 6.24, 5.114], [2.524, 7.428, 5.488], [0.857, 7.606, 7.426], [3.625, 1.691, 6.565], [9.263, 5.832, 5.696], [7.993, 7.409, 10.362], [4.677, 7.012, 15.169], [4.091, 5.544, 11.415], [6.68, 5.58, 11.839], [9.316, 5.536, 11.693], [1.061, 4.887, 7.663], [0.422, 3.482, 16.049], [0.24, 6.236, 8.056], [2.949, 3.075, 7.052], [9.174, 3.035, 7.793], [0.988, 7.881, 5.824], [7.95, 5.895, 10.778], [2.913, 4.454, 11.148], [4.939, 6.402, 5.165], [7.831, 2.153, 5.735], [0.122, 4.61, 17.226], [0.209, 6.302, 9.633], [4.55, 7.909, 7.246], [5.027, 5.943, 13.864], [6.599, 3.22, 7.793], [0.977, 0.293, 7.707], [2.572, 4.368, 7.926], [8.534, 1.023, 10.758], [0.038, 10.381, 8.998], [0.26, 6.089, 11.21], [7.763, 10.05, 10.436], [10.41, 6.859, 5.104], [4.609, 9.62, 9.87], [3.802, 6.824, 6.28], [7.831, 2.287, 9.967], [9.294, 2.764, 6.17], [7.881, 4.791, 9.572], [5.089, 1.95, 5.898], [4.445, 8.117, 10.378], [2.797, 4.206, 9.527], [7.906, 3.385, 8.77], [8.37, 1.273, 12.309], [3.947, 0.714, 7.799], [3.389, 7.813, 14.64], [9.305, 6.053, 7.32], [10.074, 0.981, 10.141], [6.349, 5.993, 7.275], [3.27, 3.216, 12.057], [5.246, 6.249, 12.291], [7.565, 9.588, 8.769], [6.233, 4.165, 5.339], [0.664, 7.518, 11.879], [6.339, 5.727, 5.669], [6.504, 0.295, 8.544], [4.985, 0.533, 9.083], [1.637, 8.622, 11.083], [2.498, 0.951, 5.654], [7.126, 8.416, 7.75], [6.422, 2.822, 6.206], [9.533, 4.225, 5.444], [1.448, 5.067, 11.663], [5.38, 7.132, 9.488], [5.091, 7.851, 11.9], [2.867, 7.765, 10.407], [5.906, 7.376, 7.981], [1.667, 2.979, 19.803], [8.822, 3.019, 19.732], [6.05, 7.7, 15.559], [8.808, 7.028, 23.468], [5.32, 8.077, 19.742], [1.805, 8.282, 21.883], [5.229, 4.024, 17.973], [1.808, 0.307, 22.078], [3.557, 9.694, 22.367], [5.307, 8.282, 21.885], [5.438, 2.903, 19.76], [0.06, 5.878, 23.891], [3.557, 3.071, 23.838], [8.808, 5.555, 22.082], [0.058, 8.318, 23.84], [5.306, 3.031, 21.882], [7.053, 3.07, 23.837], [7.057, 8.32, 23.843], [3.559, 0.631, 23.892], [4.082, 6.063, 16.385], [3.711, 1.67, 19.882], [10.457, 5.985, 16.424], [3.558, 4.443, 22.367], [0.058, 9.692, 22.37], [1.804, 9.496, 18.329], [3.523, 4.212, 20.046], [0.058, 3.069, 23.836], [7.056, 0.63, 23.896], [1.808, 3.032, 21.882], [5.318, 9.5, 18.357], [9.252, 4.178, 18.013], [3.558, 5.88, 23.894], [10.487, 1.704, 19.936], [8.807, 8.282, 21.885], [5.309, 0.306, 22.078], [10.488, 0.294, 18.465], [7.06, 1.636, 20.155], [5.306, 5.557, 22.078], [5.575, 2.123, 14.718], [7.057, 9.693, 22.372], [8.668, 1.471, 18.208], [1.809, 7.027, 23.465], [3.532, 0.209, 18.566], [0.042, 4.139, 20.335], [7.113, 0.234, 18.76], [8.806, 0.306, 22.082], [3.14, 3.528, 16.366], [5.308, 1.778, 23.465], [7.07, 7.12, 19.226], [8.807, 1.778, 23.467], [5.307, 7.028, 23.468], [7.056, 5.881, 23.892], [3.556, 9.34, 20.25], [1.721, 8.101, 19.751], [0.141, 0.63, 16.48], [0.058, 0.63, 23.892], [1.809, 1.779, 23.465], [1.511, 4.524, 18.214], [7.04, 9.406, 20.313], [3.525, 5.113, 18.048], [7.056, 4.444, 22.367], [1.787, 1.589, 18.262], [0.058, 4.443, 22.366], [3.596, 0.84, 16.545], [7.082, 4.153, 20.213], [8.772, 9.4, 18.31], [8.865, 8.06, 19.809], [1.81, 5.557, 22.075], [1.702, 1.88, 16.099], [3.554, 8.321, 23.837], [8.807, 3.032, 21.883], [4.832, 2.476, 16.423], [0.044, 7.055, 19.41], [7.88, 8.677, 12.48], [3.922, 10.182, 13.998], [1.92, 1.298, 14.294], [2.388, 1.433, 10.662], [8.691, 2.122, 15.718], [3.565, 6.931, 19.144], [7.717, 6.317, 16.846], [4.877, 1.665, 10.183], [1.835, 5.614, 14.547], [0.098, 10.436, 13.593], [6.005, 2.766, 12.204], [5.652, 1.516, 18.048], [0.061, 9.455, 20.253]]}, "structure_after_r2SCAN": {"cell_angstrom": [10.5, 10.5, 29.0], "elements": "Si O O O O O O O O O Si Si O Si O O O O O Si O O Si Si Si O O Si O O O O O Si Si Si Si O O O Si O Si O O Si O Si O O O O O O O Si Si O O Si O Si Si O O Si O O O O O Si Hf Hf O Hf Hf O O O Hf O Hf O O O O O O O O O O O Hf Hf O O O O O O O O O O O Hf O O O Hf O Hf Hf O Hf O O Hf O Hf Hf O O Hf O O Hf O O Hf Hf O Hf O O O Hf O Hf O O Hf O Tl Ba O Tl Tl O Ba O Ba Tl Ba O O", "tags": "01001000000011111010000110011010001111010101011010101011001001100001111011121212221222222221112211222112122112121211121212221112211121211112122111111111111111", "positions_angstrom": [[1.001, 0.464, 6.102], [0.771, 9.191, 9.8], [0.733, 9.462, 5.475], [10.414, 1.648, 5.76], [2.224, 9.66, 12.018], [9.079, 9.995, 8.439], [3.467, 5.588, 7.314], [7.79, 6.24, 5.114], [2.524, 7.428, 5.488], [0.857, 7.606, 7.426], [3.625, 1.691, 6.565], [9.263, 5.832, 5.696], [8.051, 7.413, 10.334], [4.674, 7.056, 15.093], [4.114, 5.556, 11.378], [6.702, 5.631, 11.82], [9.327, 5.53, 11.693], [1.061, 4.887, 7.663], [0.424, 3.398, 15.798], [0.24, 6.236, 8.056], [2.949, 3.075, 7.052], [9.174, 3.035, 7.793], [0.988, 7.881, 5.824], [7.974, 5.908, 10.763], [2.939, 4.459, 11.125], [4.939, 6.402, 5.165], [7.831, 2.153, 5.735], [0.129, 4.51, 16.983], [0.194, 6.301, 9.628], [4.55, 7.909, 7.246], [5.04, 5.964, 13.817], [6.599, 3.22, 7.793], [0.977, 0.293, 7.707], [2.572, 4.368, 7.926], [8.524, 1.006, 10.756], [0.037, 10.372, 8.992], [0.269, 6.079, 11.198], [7.752, 10.035, 10.431], [10.41, 6.859, 5.104], [4.595, 9.592, 9.821], [3.802, 6.824, 6.28], [7.839, 2.27, 9.953], [9.294, 2.764, 6.17], [7.884, 4.781, 9.584], [5.089, 1.95, 5.898], [4.434, 8.099, 10.34], [2.834, 4.197, 9.514], [7.906, 3.385, 8.77], [8.332, 1.252, 12.303], [3.947, 0.714, 7.799], [3.4, 7.858, 14.554], [9.305, 6.053, 7.32], [10.072, 0.95, 10.155], [6.349, 5.993, 7.275], [3.301, 3.249, 12.064], [5.256, 6.277, 12.252], [7.565, 9.588, 8.769], [6.233, 4.165, 5.339], [0.693, 7.508, 11.85], [6.339, 5.727, 5.669], [6.504, 0.295, 8.544], [4.98, 0.518, 9.074], [1.655, 8.585, 11.013], [2.498, 0.951, 5.654], [7.126, 8.416, 7.75], [6.422, 2.822, 6.206], [9.533, 4.225, 5.444], [1.465, 5.059, 11.621], [5.403, 7.116, 9.487], [5.074, 7.874, 11.867], [2.864, 7.711, 10.325], [5.906, 7.376, 7.981], [1.664, 2.856, 19.546], [8.828, 2.909, 19.46], [6.047, 7.753, 15.468], [8.812, 6.9, 23.203], [5.332, 7.972, 19.475], [1.808, 8.155, 21.618], [5.222, 3.94, 17.739], [1.811, 0.18, 21.813], [3.561, 9.567, 22.102], [5.311, 8.155, 21.62], [5.455, 2.787, 19.503], [0.064, 5.751, 23.626], [3.561, 2.944, 23.573], [8.811, 5.428, 21.817], [0.061, 8.19, 23.575], [5.309, 2.904, 21.617], [7.057, 2.943, 23.573], [7.06, 8.193, 23.578], [3.562, 0.504, 23.627], [4.06, 6.066, 16.256], [3.723, 1.557, 19.615], [10.502, 5.907, 16.206], [3.561, 4.315, 22.102], [0.061, 9.565, 22.105], [1.812, 9.372, 18.051], [3.522, 4.098, 19.809], [0.062, 2.942, 23.571], [7.06, 0.503, 23.632], [1.811, 2.905, 21.617], [5.318, 9.41, 18.108], [9.25, 4.086, 17.749], [3.562, 5.753, 23.629], [10.488, 1.586, 19.67], [8.81, 8.155, 21.62], [5.313, 0.179, 21.813], [10.485, 0.179, 18.193], [7.071, 1.512, 19.906], [5.31, 5.429, 21.814], [5.632, 2.095, 14.535], [7.06, 9.566, 22.107], [8.678, 1.362, 17.946], [1.812, 6.9, 23.2], [3.525, 0.097, 18.307], [0.043, 4.017, 20.069], [7.12, 0.132, 18.498], [8.81, 0.179, 21.818], [3.146, 3.473, 16.126], [5.312, 1.65, 23.2], [7.082, 7.024, 18.955], [8.811, 1.651, 23.202], [5.31, 6.9, 23.203], [7.059, 5.754, 23.627], [3.552, 9.245, 19.987], [1.728, 7.993, 19.486], [0.164, 0.534, 16.207], [0.062, 0.503, 23.627], [1.812, 1.652, 23.2], [1.505, 4.409, 17.971], [7.054, 9.299, 20.045], [3.519, 5.013, 17.847], [7.06, 4.316, 22.102], [1.792, 1.47, 18.014], [0.062, 4.316, 22.101], [3.608, 0.778, 16.289], [7.088, 4.036, 19.951], [8.781, 9.277, 18.022], [8.868, 7.954, 19.546], [1.814, 5.43, 21.81], [1.718, 1.81, 15.856], [3.557, 8.194, 23.572], [8.81, 2.904, 21.618], [4.838, 2.413, 16.214], [0.044, 6.96, 19.145], [7.914, 8.668, 12.459], [4.034, 10.177, 13.779], [1.956, 1.242, 14.054], [2.35, 1.461, 10.688], [8.694, 2.016, 15.417], [3.568, 6.828, 18.942], [7.859, 6.355, 16.536], [4.859, 1.622, 10.199], [1.945, 5.541, 14.422], [0.177, 10.284, 13.515], [6.025, 2.836, 12.104], [5.676, 1.429, 17.803], [0.064, 9.352, 19.984]]}, "run_times": ["melt and quench of 2 cells with the learned potential PET-MAD, 64 runs (158 atoms): 1,939 to 5,186 s each on 4 vCPUs (AMD EPYC, Intel Xeon).", "r²SCAN relaxation, 123 runs (158 atoms): 122 to 1,612 s each on 16 vCPUs (AMD EPYC, Intel Xeon).", "HSE06 single point, 4 runs (158 atoms): 371 to 1,193 s each on 16 vCPUs (AMD EPYC, Intel Xeon)."]}